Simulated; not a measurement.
{"formula": "PaHSeBr", "space_group": "R3m", "property": "orbital make-up of the electronic states", "method": {"name": "r²SCAN+rVV10, with Löwdin's projections of the states", "program": "our DFT code", "known_error": "In our tests on 61 crystals, our DFT code and VASP agreed within 0.05 eV on a centre and 1 point on a share nine times in ten, but another choice of orbitals often changes a share by 10 to 60% of itself, and typically moves a centre by 0.1 eV, or by 0.3 for an early metal's d and 0.7 for a metal's p."}, "notes": ["Our DFT code projects the states on free atoms' orbitals, made orthogonal by Löwdin's method, and our own script averages over energy, so counts and shares are approximate.", "A shell's centre is the mean energy of the middle 80% of its filled states, over all its element's atoms, and its marks are the means around their 10% and 90% points. Its count includes its share of the bonds, so a formally empty shell has one too.", "Energies are from the Fermi level, and states are counted down to −12 eV, or −17 for Pa 6d, Se 4p and Br 4p. A shell may have gaps between its marks, so its centre is a mean and needn't be a level. Weight in a distant band can pull a mark far out, and the centre too.", "In reality the 5f states of Pa are much changed by spin–orbit coupling and by correlation, which are left out, so their figures are only a rough guide.", "Densities of states are of both spins, and are converged to about 5%, except beside narrow peaks and in dips. Those at the Fermi level are averaged over about 0.1 eV, so beside a steep edge they take in its tail.", "The rest of the states lies in shells that aren't named, such as most elements' outer s, or in no orbital, as between the atoms. Most metals' empty p shells aren't projected on, so their neighbours' counts and shares take in part of that weight.", "The d shell of Pa is wide enough to take in part of the neighbours' states, so its weight in the filled states and at the Fermi level can be too high.", "These states are calculated without spin–orbit coupling, which would split Br 4p and Se 4p.", "The remaining notes are on the crystal's structure and ground state.", "Few compounds of Pa have been made, so a missing competing phase is likelier than usual.", "A partly filled 5f shell has several states in r²SCAN, and a calculation can end in one that is up to 0.1 eV per atom above the lowest, with another gap and another ranking of the magnetic orders.", "r²SCAN puts the filled 5f levels of protactinium too high and the empty ones too low, which can close a gap, and then makes its magnetic order unreliable.", "r²SCAN+rVV10 can give a metal moments that are too large, or that the real one lacks, and can choose the wrong order."], "caution": "Some of these results are doubtful; see the notes after them.", "structure": {"cell": {"a": 3.921, "c": 20.468}, "sites": [["Pa", "3a", 0, 0, 0], ["H", "3a", 0, 0, 0.3271], ["Se", "3a", 0, 0, 0.7512], ["Br", "3a", 0, 0, 0.5689]], "relaxed_in": "r²SCAN+rVV10", "starting_structure": "a calculated one from the Alexandria database"}, "values": {"filled_shells": {"Pa 6d": {"electrons_per_atom": 2.5, "centre_eV": null, "lower_mark_eV": null, "upper_mark_eV": -2.9}, "Pa 5f": {"electrons_per_atom": 1.8, "centre_eV": -1.69, "lower_mark_eV": -4.4, "upper_mark_eV": -0.3}, "H 1s": {"electrons_per_atom": 1.0, "centre_eV": -5.09, "lower_mark_eV": -6.6, "upper_mark_eV": -3.1}, "Se 4p": {"electrons_per_atom": 4.3, "centre_eV": -3.15, "lower_mark_eV": -4.6, "upper_mark_eV": -2.5}, "Br 4p": {"electrons_per_atom": 5.1, "centre_eV": -5.07, "lower_mark_eV": -6.3, "upper_mark_eV": -3.9}}, "states_at_the_fermi_level_per_eV_per_atom": 0.44, "mean_states_per_eV_per_atom_in_ranges_from_the_fermi_level": {"−1.5 to 0 eV": 0.17, "−0.3 to 0 eV": 0.17, "0 to 0.3 eV": 0.82, "0 to 1.5 eV": 1.86}, "shares_at_the_fermi_level_percent": {"Pa 5f": 90, "Pa 6d": 5, "Se 4p": 3, "Br 4p": 2, "the rest": 1}, "states_at_the_fermi_level_per_eV_per_atom_of_its_element": {"Pa 6d": 0.087, "Pa 5f": 1.58, "H 1s": 0.0, "Se 4p": 0.048, "Br 4p": 0.026}}, "ground_state": {"method": "r²SCAN+rVV10", "program": "our DFT code", "energy_above_hull_meV_per_atom": 4, "magnetic_order": "ferromagnetic", "kind_of_order_is_decided_in_this_method": false}, "notes_on_the_results": {"notes": ["Part of Pa 6d lies far down, among the s bands, which pull its lower mark down to −11.5 eV, and can pull its centre too, which comes out at −5.07 eV, so neither is given as a value.", "Averaged over about 0.1 eV, the curve that gives the ranges' means has 0.777 at its own Fermi level, so the figures at the Fermi level depend much on how the states are smeared and sampled.", "Within 1.5 eV of the Fermi level the density of states, per eV and atom and averaged over about 0.1 eV, is highest (3.36) at +0.90 eV. It stays above half of that from +0.48 to +1.13 eV. Unaveraged, it is under 0.002, as in a gap or a very light band, from about −2.14 to −0.79 eV.", "The remaining notes are on the crystal's structure and ground state.", "The ground state's moments on protactinium are the spins alone, without the orbital moments that spin–orbit coupling brings. The real moments on protactinium, and their order, may be quite different, or they may vanish.", "The magnetic order is undecided, since the lowest states are too close to rank with confidence."]}, "run_times": {"this_property": ["Our DFT code, r²SCAN+rVV10 single point with density of states (4 atoms, 11×11×11 k-mesh, 20×20×20 k-mesh for the density of states, spin-polarised): 28 s on 16 vCPUs (AMD EPYC)."]}}